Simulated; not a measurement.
{"formula": "Mn2Am3Sb3O14", "space_group": "R-3m", "property": "Bader charges", "method": {"name": "r²SCAN+U (U = 1.7 eV on Mn), with Bader's analysis of the density", "program": "our DFT code", "known_error": "In our tests on over 100 crystals, our DFT code's and VASP's mean charges of an element differed by 0.01 e in the median, and by about 0.3 e at most, in perchlorates, where our DFT code's match a calculation with all the electrons."}, "notes": ["A Bader charge is not an oxidation state: in a salt it's usually smaller, and in an alloy it also counts how the atoms share the space.", "Our own script averages the atoms' charges, and gives any maximum of the density on a bond between two like atoms of a non-metal or metalloid to those atoms.", "The values leave out spin–orbit coupling.", "The remaining notes are on the crystal's structure and ground state.", "Nearly all the compounds of Am from which the hull is built are copies of like elements' compounds, so a missing competing phase is likelier than usual.", "A partly filled 5f shell has several states in r²SCAN, and a calculation can end in one that is up to 0.1 eV per atom above the lowest, with another gap and another ranking of the magnetic orders. In our tests against measurement, r²SCAN bound trivalent americium too weakly, by about 0.8 eV for each Am atom, and tetravalent by 0.4. So it can make americium divalent where it really isn't.", "The ground state's moments on americium are the spins alone, without the orbital moments that spin–orbit coupling brings. In trivalent americium, the usual kind, the orbital moment cancels the spin, so americium may really have no moment.", "r²SCAN puts the filled 5f levels of americium too high and the empty ones too low, so the real gap may be much wider than r²SCAN's, as it was by 1.5 to 2 eV in our tests of three dioxides.", "The ground state's two gaps alone don't show whether spin–orbit coupling has inverted the bands.", "With spin–orbit coupling a gap in r²SCAN+U is usually too narrow, unless the bands are inverted, so it needn't be nearer the real one than the gap without.", "r²SCAN+U can choose the wrong magnetic order, or give one to a crystal that really has none."], "values": {"mean_charges_e": {"Mn": 1.56, "Am": 2.12, "Sb": 3.07, "O": -1.34}, "mean_basin_volumes_Å3": {"Mn": 10.6, "Am": 17.3, "Sb": 9.0, "O": 13.1}}, "structure": {"cell": {"a": 7.484, "c": 17.581}, "sites": [["Mn", "3a", 0, 0, 0], ["Mn", "3b", 0, 0, 0.5], ["Am", "9d", 0.5, 0, 0.5], ["Sb", "9e", 0.5, 0, 0], ["O", "6c", 0, 0, 0.1158], ["O", "18h", 0.133, 0.867, 0.6854], ["O", "18h", 0.1491, 0.8509, 0.4433]], "relaxed_in": "r²SCAN+U (U = 1.7 eV on Mn)", "starting_structure": "a guess, made by putting other elements into another crystal's structure, with its cell estimated from like compounds, by learned potentials and a fit to DFT's volumes"}, "ground_state": {"method": "r²SCAN+U", "program": "our DFT code", "energy_above_hull_meV_per_atom": 0, "magnetic_order": "ferrimagnetic"}, "run_times": {"this_property": ["Our DFT code, r²SCAN+U single point with Bader charges (22 atoms, 196 k-points, spin-polarised): 61 s on 16 vCPUs (Intel Xeon)."]}}